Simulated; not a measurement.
{"material": "AlAs₀.₁₂₅P₀.₇₅Sb₀.₁₂₅/Si₀.₁₂₅Ge₀.₇₅Sn₀.₁₂₅ on GaAs(110)", "family": "junctions between semiconductors of different families", "design": {"substrate": "GaAs", "face": "110", "first": "AlAs0.125P0.75Sb0.125", "second": "Si0.125Ge0.75Sn0.125"}, "junction": "AlAs₀.₁₂₅P₀.₇₅Sb₀.₁₂₅/Si₀.₁₂₅Ge₀.₇₅Sn₀.₁₂₅ on GaAs(110)", "substrate": "GaAs", "face": "110", "method": "VASP. Each layer is strained to the substrate's lattice and relaxed in r²SCAN+rVV10. Its band edges are HSE06's, plus the shift that spin–orbit coupling gives the valence edge in r²SCAN. A superlattice of the two, relaxed in r²SCAN, lines them up. An alloy's conduction edge is the centre of its lowest unfolded valley. Its valence edge comes from the centre of its cell's three top levels, split again by the standard three-band formula, with its parents' calculated splitting under this strain and the cell's own strength of spin–orbit coupling.", "check_against_measurements": {"summary": "Against 14 measured junctions between families, the barrier for holes missed by 0.38 eV on average and by up to 0.75. Ten have germanium or its tin alloy as one side, six of them from one laboratory, and all ten steps came out too large in size. Only two join a III–V to a II–VI, and both came out about 0.2 eV too small. The other two, with silicon and copper chloride, came out 0.6 eV too small, and silicon-rich layers were left out of these rules after that was seen. Ten were measured on (001), where the offset depends on the interface's make-up, and all were calculated on (110). Barriers for electrons missed by 0.34 on average, their changes were no better than predicting none, and the gaps weren't scored.", "properties": {"barrier for holes": {"bar": "missed, with values 0.38 eV off on average against a bar of 0.34, though its error in a change is 0.17 where predicting no change has 0.49", "least_change_taken_as_resolved": "0.65 eV"}}, "failed": {"barrier for electrons": "an error in a change of 0.34 eV, against a bar of 0.17 and 0.33 for predicting no change"}}, "limits": "The atoms are at rest and the interfaces abrupt. Each layer is taken as coherent and uniform, whether or not it could be grown so. This method's gaps are mostly too small, by up to about 0.3 eV in cubic III–V compounds, 0.5 in cubic II–VI ones and 0.9 in ZnO, so it can close a narrow gap that is really open. Real interfaces between families mix and dope each other, which is left out. Against the centre of the top levels in cells of 256 atoms, in r²SCAN without spin–orbit coupling, an alloy's valence edge was mostly within 0.04 eV, but up to 0.12 too low in alloys of very unlike anions, whose highest, partly localised level lay up to 0.18 above it. The small cell also mixes the valleys, so the conduction edge can lie 0.3 eV above the cell's lowest level, and is then uncertain by about 0.1.", "definition": "A barrier is the step in energy that a carrier meets in passing from the first layer into the second, as the mean of the superlattice's two interfaces. For electrons it is the second layer's conduction edge less the first's, and for holes the first layer's valence edge less the second's.", "barriers_eV": {"HSE06": {"electrons": 0.131, "holes": -1.271}, "HSE06 with spin–orbit coupling": {"electrons": 0.131, "holes": -1.325}}, "alignment_as_calculated": "of type II, with electrons in the first layer and holes in the second, whose edges lie 0.35 eV apart (within the method's error of touching), though its smaller barrier is near enough to zero for the method's error to change the type", "first_layer": {"material": "AlAs0.125P0.75Sb0.125", "cell": "one special quasirandom structure of 32 atoms", "unstrained_a_by_Vegards_law_A": 5.576, "mean_strain_in_plane_percent": 1.35, "strain_along_growth_axis_percent": -0.85, "mean_tensile_stress_in_plane_GPa": 2.4, "mean_bond_lengths_A": {"Al–As": 2.463, "Al–P": 2.399, "Al–Sb": 2.595}, "band_gap_eV": {"HSE06": 1.737, "HSE06 with spin–orbit coupling": 1.676}, "HSE06_valleys_above_conduction_edge_eV": {"X": [0.0, 0.03, 0.05], "Δ": [0.16, 0.16, 0.17], "L": [0.93, 0.89, 1.1, 1.13], "Γ": [1.27]}, "splitting_of_top_two_valence_bands_from_its_parents_under_this_strain_eV": 0.12, "small_cells_own_highest_level_above_the_valence_edge_eV": 0.149, "structure_before_relaxing": {"cell_A": [[7.992, 0.0, 0.0], [0.0, 11.302, 0.0], [0.0, 0.0, 7.823]], "symbols": ["Al", "As", "Al", "P", "Al", "P", "Al", "P", "Al", "Sb", "Al", "As", "Al", "P", "Al", "Sb", "Al", "P", "Al", "P", "Al", "P", "Al", "P", "Al", "P", "Al", "P", "Al", "P", "Al", "P"], "positions_A": [[0.0, 0.0, 0.978], [0.0, 1.413, 2.934], [1.998, 2.826, 2.934], [1.998, 4.238, 0.978], [0.0, 0.0, 4.889], [0.0, 1.413, 6.845], [1.998, 2.826, 6.845], [1.998, 4.238, 4.889], [0.0, 5.651, 0.978], [0.0, 7.064, 2.934], [1.998, 8.476, 2.934], [1.998, 9.889, 0.978], [0.0, 5.651, 4.889], [0.0, 7.064, 6.845], [1.998, 8.476, 6.845], [1.998, 9.889, 4.889], [3.996, 0.0, 0.978], [3.996, 1.413, 2.934], [5.994, 2.826, 2.934], [5.994, 4.238, 0.978], [3.996, 0.0, 4.889], [3.996, 1.413, 6.845], [5.994, 2.826, 6.845], [5.994, 4.238, 4.889], [3.996, 5.651, 0.978], [3.996, 7.064, 2.934], [5.994, 8.476, 2.934], [5.994, 9.889, 0.978], [3.996, 5.651, 4.889], [3.996, 7.064, 6.845], [5.994, 8.476, 6.845], [5.994, 9.889, 4.889]]}, "structure_after_relaxing": {"cell_A": [[7.992, 0.0, 0.0], [0.0, 11.302, 0.0], [0.0, 0.0, 7.819]], "symbols": ["Al", "As", "Al", "P", "Al", "P", "Al", "P", "Al", "Sb", "Al", "As", "Al", "P", "Al", "Sb", "Al", "P", "Al", "P", "Al", "P", "Al", "P", "Al", "P", "Al", "P", "Al", "P", "Al", "P"], "positions_A": [[-0.051, -0.001, 0.937], [-0.028, 1.473, 2.914], [2.041, 2.855, 2.933], [2.03, 4.217, 0.951], [-0.147, 0.079, 4.929], [-0.03, 1.47, 6.861], [2.02, 2.794, 6.843], [2.03, 4.217, 4.917], [-0.018, 5.49, 0.855], [-0.027, 7.038, 2.924], [2.16, 8.425, 2.823], [2.027, 9.93, 0.927], [-0.004, 5.511, 5.02], [-0.038, 7.012, 6.861], [2.0, 8.292, 6.927], [2.017, 9.925, 4.914], [4.043, 0.064, 0.951], [4.024, 1.473, 2.914], [5.953, 2.89, 2.919], [5.964, 4.219, 0.949], [4.123, 0.145, 4.908], [4.023, 1.477, 6.86], [5.971, 2.829, 6.856], [5.965, 4.22, 4.916], [4.022, 5.615, 0.962], [4.05, 7.012, 2.916], [5.862, 8.592, 2.932], [5.961, 9.926, 0.946], [4.006, 5.634, 4.903], [4.026, 7.02, 6.857], [5.975, 8.459, 6.85], [5.953, 9.926, 4.923]]}}, "second_layer": {"material": "Si0.125Ge0.75Sn0.125", "cell": "one special quasirandom structure of 32 atoms", "unstrained_a_by_Vegards_law_A": 5.733, "mean_strain_in_plane_percent": -1.43, "strain_along_growth_axis_percent": 0.79, "mean_tensile_stress_in_plane_GPa": -2.5, "mean_bond_lengths_A": {"Ge–Ge": 2.445, "Ge–Sn": 2.572, "Si–Ge": 2.405, "Si–Si": 2.416, "Si–Sn": 2.53, "Sn–Sn": 2.698}, "band_gap_eV": {"HSE06": 0.596, "HSE06 with spin–orbit coupling": 0.481}, "HSE06_valleys_above_conduction_edge_eV": {"L": [0.27, 0.27, 0.03, 0.0], "Δ": [0.3, 0.29, 0.09], "X": [0.44, 0.34, 0.15], "Γ": [0.3]}, "splitting_of_top_two_valence_bands_from_its_parents_under_this_strain_eV": 0.107, "small_cells_own_highest_level_above_the_valence_edge_eV": 0.0, "structure_before_relaxing": {"cell_A": [[7.992, 0.0, 0.0], [0.0, 11.302, 0.0], [0.0, 0.0, 8.178]], "symbols": ["Sn", "Si", "Ge", "Ge", "Ge", "Ge", "Ge", "Si", "Si", "Si", "Ge", "Ge", "Ge", "Ge", "Ge", "Ge", "Ge", "Sn", "Sn", "Ge", "Ge", "Ge", "Ge", "Ge", "Ge", "Sn", "Ge", "Ge", "Ge", "Ge", "Ge", "Ge"], "positions_A": [[0.0, 0.0, 1.022], [0.0, 1.413, 3.067], [1.998, 2.826, 3.067], [1.998, 4.238, 1.022], [0.0, 0.0, 5.111], [0.0, 1.413, 7.156], [1.998, 2.826, 7.156], [1.998, 4.238, 5.111], [0.0, 5.651, 1.022], [0.0, 7.064, 3.067], [1.998, 8.476, 3.067], [1.998, 9.889, 1.022], [0.0, 5.651, 5.111], [0.0, 7.064, 7.156], [1.998, 8.476, 7.156], [1.998, 9.889, 5.111], [3.996, 0.0, 1.022], [3.996, 1.413, 3.067], [5.994, 2.826, 3.067], [5.994, 4.238, 1.022], [3.996, 0.0, 5.111], [3.996, 1.413, 7.156], [5.994, 2.826, 7.156], [5.994, 4.238, 5.111], [3.996, 5.651, 1.022], [3.996, 7.064, 3.067], [5.994, 8.476, 3.067], [5.994, 9.889, 1.022], [3.996, 5.651, 5.111], [3.996, 7.064, 7.156], [5.994, 8.476, 7.156], [5.994, 9.889, 5.111]]}, "structure_after_relaxing": {"cell_A": [[7.992, 0.0, 0.0], [0.0, 11.302, 0.0], [0.0, 0.0, 8.172]], "symbols": ["Sn", "Si", "Ge", "Ge", "Ge", "Ge", "Ge", "Si", "Si", "Si", "Ge", "Ge", "Ge", "Ge", "Ge", "Ge", "Ge", "Sn", "Sn", "Ge", "Ge", "Ge", "Ge", "Ge", "Ge", "Sn", "Ge", "Ge", "Ge", "Ge", "Ge", "Ge"], "positions_A": [[0.02, 0.058, 1.03], [0.1, 1.433, 3.177], [1.915, 2.944, 3.113], [1.931, 4.254, 0.999], [0.023, 0.034, 5.117], [0.004, 1.483, 7.06], [1.982, 2.868, 7.111], [1.972, 4.258, 5.136], [0.011, 5.722, 1.018], [0.004, 7.043, 3.041], [1.9, 8.502, 3.073], [2.034, 9.78, 0.983], [0.036, 5.705, 5.111], [0.021, 7.039, 7.175], [1.981, 8.437, 7.138], [1.961, 9.851, 5.145], [3.977, -0.105, 0.914], [3.907, 1.322, 3.057], [6.077, 2.924, 3.07], [6.054, 4.326, 0.902], [3.988, -0.1, 5.204], [3.986, 1.408, 7.145], [6.003, 2.846, 7.132], [6.007, 4.328, 5.216], [3.978, 5.604, 0.917], [3.996, 7.017, 3.083], [6.096, 8.5, 3.076], [5.958, 9.806, 0.996], [3.947, 5.585, 5.214], [3.975, 7.054, 7.131], [6.012, 8.429, 7.136], [6.043, 9.872, 5.129]]}}, "superlattice_before_relaxing": {"cell_A": [[7.992, 0.0, 0.0], [0.0, 11.302, 0.0], [0.0, 0.0, 31.981]], "symbols": ["Al", "As", "Al", "P", "Al", "P", "Al", "P", "Al", "Sb", "Al", "As", "Al", "P", "Al", "Sb", "Al", "P", "Al", "P", "Al", "P", "Al", "P", "Al", "P", "Al", "P", "Al", "P", "Al", "P", "Al", "As", "Al", "P", "Al", "P", "Al", "P", "Al", "Sb", "Al", "As", "Al", "P", "Al", "Sb", "Al", "P", "Al", "P", "Al", "P", "Al", "P", "Al", "P", "Al", "P", "Al", "P", "Al", "P", "Sn", "Si", "Ge", "Ge", "Ge", "Ge", "Ge", "Si", "Si", "Si", "Ge", "Ge", "Ge", "Ge", "Ge", "Ge", "Ge", "Sn", "Sn", "Ge", "Ge", "Ge", "Ge", "Ge", "Ge", "Sn", "Ge", "Ge", "Ge", "Ge", "Ge", "Ge", "Sn", "Si", "Ge", "Ge", "Ge", "Ge", "Ge", "Si", "Si", "Si", "Ge", "Ge", "Ge", "Ge", "Ge", "Ge", "Ge", "Sn", "Sn", "Ge", "Ge", "Ge", "Ge", "Ge", "Ge", "Sn", "Ge", "Ge", "Ge", "Ge", "Ge", "Ge"], "positions_A": [[7.941, 11.301, 0.937], [7.964, 1.473, 2.914], [2.041, 2.855, 2.933], [2.03, 4.217, 0.951], [7.845, 0.079, 4.929], [7.962, 1.47, 6.861], [2.02, 2.794, 6.843], [2.03, 4.217, 4.917], [7.973, 5.49, 0.855], [7.965, 7.038, 2.924], [2.16, 8.425, 2.823], [2.027, 9.93, 0.927], [7.988, 5.511, 5.02], [7.953, 7.012, 6.861], [2.0, 8.292, 6.927], [2.017, 9.925, 4.914], [4.043, 0.064, 0.951], [4.024, 1.473, 2.914], [5.953, 2.89, 2.919], [5.964, 4.219, 0.949], [4.123, 0.145, 4.908], [4.023, 1.477, 6.86], [5.971, 2.829, 6.856], [5.965, 4.22, 4.916], [4.022, 5.615, 0.962], [4.05, 7.012, 2.916], [5.862, 8.592, 2.932], [5.961, 9.926, 0.946], [4.006, 5.634, 4.903], [4.026, 7.02, 6.857], [5.975, 8.459, 6.85], [5.953, 9.926, 4.923], [7.941, 11.301, 8.755], [7.964, 1.473, 10.733], [2.041, 2.855, 10.752], [2.03, 4.217, 8.769], [7.845, 0.079, 12.748], [7.962, 1.47, 14.679], [2.02, 2.794, 14.662], [2.03, 4.217, 12.736], [7.973, 5.49, 8.674], [7.965, 7.038, 10.743], [2.16, 8.425, 10.641], [2.027, 9.93, 8.746], [7.988, 5.511, 12.838], [7.953, 7.012, 14.68], [2.0, 8.292, 14.746], [2.017, 9.925, 12.732], [4.043, 0.064, 8.77], [4.024, 1.473, 10.732], [5.953, 2.89, 10.738], [5.964, 4.219, 8.768], [4.123, 0.145, 12.727], [4.023, 1.477, 14.678], [5.971, 2.829, 14.675], [5.965, 4.22, 12.735], [4.022, 5.615, 8.781], [4.05, 7.012, 10.735], [5.862, 8.592, 10.75], [5.961, 9.926, 8.765], [4.006, 5.634, 12.722], [4.026, 7.02, 14.676], [5.975, 8.459, 14.668], [5.953, 9.926, 12.742], [0.02, 0.058, 16.667], [0.1, 1.433, 18.814], [1.915, 2.944, 18.75], [1.931, 4.254, 16.636], [0.023, 0.034, 20.754], [0.004, 1.483, 22.698], [1.982, 2.868, 22.748], [1.972, 4.258, 20.774], [0.011, 5.722, 16.655], [0.004, 7.043, 18.678], [1.9, 8.502, 18.71], [2.034, 9.78, 16.62], [0.036, 5.705, 20.748], [0.021, 7.039, 22.813], [1.981, 8.437, 22.776], [1.961, 9.851, 20.782], [3.977, 11.197, 16.552], [3.907, 1.322, 18.695], [6.077, 2.924, 18.708], [6.054, 4.326, 16.54], [3.988, 11.202, 20.841], [3.986, 1.408, 22.782], [6.003, 2.846, 22.769], [6.007, 4.328, 20.854], [3.978, 5.604, 16.555], [3.996, 7.017, 18.72], [6.096, 8.5, 18.713], [5.958, 9.806, 16.634], [3.947, 5.585, 20.851], [3.975, 7.054, 22.769], [6.012, 8.429, 22.773], [6.043, 9.872, 20.766], [0.02, 0.058, 24.839], [0.1, 1.433, 26.986], [1.915, 2.944, 26.922], [1.931, 4.254, 24.808], [0.023, 0.034, 28.926], [0.004, 1.483, 30.869], [1.982, 2.868, 30.92], [1.972, 4.258, 28.945], [0.011, 5.722, 24.827], [0.004, 7.043, 26.85], [1.9, 8.502, 26.882], [2.034, 9.78, 24.792], [0.036, 5.705, 28.92], [0.021, 7.039, 30.984], [1.981, 8.437, 30.948], [1.961, 9.851, 28.954], [3.977, 11.197, 24.724], [3.907, 1.322, 26.867], [6.077, 2.924, 26.879], [6.054, 4.326, 24.711], [3.988, 11.202, 29.013], [3.986, 1.408, 30.954], [6.003, 2.846, 30.941], [6.007, 4.328, 29.025], [3.978, 5.604, 24.726], [3.996, 7.017, 26.892], [6.096, 8.5, 26.885], [5.958, 9.806, 24.805], [3.947, 5.585, 29.023], [3.975, 7.054, 30.941], [6.012, 8.429, 30.945], [6.043, 9.872, 28.938]]}, "superlattice_after_relaxing": {"cell_A": [[7.992, 0.0, 0.0], [0.0, 11.302, 0.0], [0.0, 0.0, 31.981]], "symbols": ["Al", "As", "Al", "P", "Al", "P", "Al", "P", "Al", "Sb", "Al", "As", "Al", "P", "Al", "Sb", "Al", "P", "Al", "P", "Al", "P", "Al", "P", "Al", "P", "Al", "P", "Al", "P", "Al", "P", "Al", "As", "Al", "P", "Al", "P", "Al", "P", "Al", "Sb", "Al", "As", "Al", "P", "Al", "Sb", "Al", "P", "Al", "P", "Al", "P", "Al", "P", "Al", "P", "Al", "P", "Al", "P", "Al", "P", "Sn", "Si", "Ge", "Ge", "Ge", "Ge", "Ge", "Si", "Si", "Si", "Ge", "Ge", "Ge", "Ge", "Ge", "Ge", "Ge", "Sn", "Sn", "Ge", "Ge", "Ge", "Ge", "Ge", "Ge", "Sn", "Ge", "Ge", "Ge", "Ge", "Ge", "Ge", "Sn", "Si", "Ge", "Ge", "Ge", "Ge", "Ge", "Si", "Si", "Si", "Ge", "Ge", "Ge", "Ge", "Ge", "Ge", "Ge", "Sn", "Sn", "Ge", "Ge", "Ge", "Ge", "Ge", "Ge", "Sn", "Ge", "Ge", "Ge", "Ge", "Ge", "Ge"], "positions_A": [[7.937, 11.22, 0.997], [7.959, 1.408, 2.947], [2.044, 2.764, 2.93], [2.039, 4.152, 0.954], [7.844, -0.003, 4.937], [7.964, 1.389, 6.857], [2.018, 2.714, 6.829], [2.028, 4.141, 4.906], [7.984, 5.396, 0.808], [7.96, 6.939, 2.895], [2.164, 8.308, 2.774], [2.037, 9.897, 0.931], [7.989, 5.438, 5.019], [7.956, 6.933, 6.87], [2.0, 8.216, 6.904], [2.012, 9.835, 4.865], [4.05, 0.033, 0.996], [4.031, 1.404, 2.963], [5.951, 2.816, 2.92], [5.955, 4.152, 0.945], [4.122, 0.055, 4.927], [4.022, 1.394, 6.868], [5.975, 2.747, 6.841], [5.968, 4.147, 4.912], [4.011, 5.572, 0.996], [4.056, 6.921, 2.965], [5.86, 8.494, 2.928], [5.953, 9.873, 0.973], [4.005, 5.547, 4.928], [4.024, 6.945, 6.859], [5.977, 8.374, 6.837], [5.957, 9.841, 4.914], [7.942, 11.214, 8.735], [7.965, 1.382, 10.699], [2.041, 2.76, 10.715], [2.028, 4.139, 8.751], [7.84, -0.029, 12.696], [7.964, 1.474, 14.521], [2.001, 2.748, 14.626], [2.045, 4.127, 12.682], [7.976, 5.422, 8.698], [7.967, 6.954, 10.803], [2.157, 8.357, 10.654], [2.022, 9.841, 8.736], [7.986, 5.37, 12.88], [7.969, 6.914, 14.718], [2.006, 8.172, 14.749], [2.028, 9.854, 12.764], [4.041, -0.03, 8.766], [4.023, 1.383, 10.718], [5.952, 2.794, 10.687], [5.965, 4.146, 8.743], [4.129, 0.08, 12.727], [4.022, 1.411, 14.693], [5.99, 2.796, 14.629], [5.946, 4.124, 12.662], [4.018, 5.536, 8.769], [4.045, 6.944, 10.707], [5.861, 8.509, 10.724], [5.964, 9.84, 8.743], [4.003, 5.534, 12.658], [4.021, 6.924, 14.586], [5.986, 8.339, 14.609], [5.942, 9.841, 12.707], [0.03, 0.081, 16.647], [0.11, 1.52, 18.782], [1.915, 3.05, 18.762], [1.899, 4.274, 16.612], [0.023, 0.133, 20.744], [0.002, 1.578, 22.699], [1.981, 2.967, 22.766], [1.973, 4.352, 20.789], [0.0, 5.784, 16.711], [0.009, 7.157, 18.694], [1.895, 8.631, 18.768], [2.028, 9.749, 16.605], [0.032, 5.794, 20.74], [0.016, 7.127, 22.801], [1.978, 8.528, 22.802], [1.961, 9.953, 20.829], [3.975, 11.204, 16.549], [3.893, 1.404, 18.663], [6.073, 3.002, 18.712], [6.089, 4.359, 16.522], [3.986, 11.305, 20.834], [3.987, 1.511, 22.776], [6.003, 2.946, 22.792], [6.005, 4.411, 20.862], [3.993, 5.606, 16.561], [3.986, 7.129, 18.683], [6.096, 8.612, 18.728], [5.969, 9.811, 16.591], [3.949, 5.685, 20.826], [3.977, 7.147, 22.765], [6.012, 8.529, 22.79], [6.039, 9.971, 20.782], [0.021, 0.159, 24.856], [0.1, 1.542, 27.007], [1.919, 3.05, 26.955], [1.93, 4.35, 24.828], [0.028, 0.157, 28.957], [0.002, 1.431, 31.035], [1.987, 2.87, 30.913], [1.955, 4.365, 28.988], [0.007, 5.813, 24.809], [0.003, 7.141, 26.803], [1.904, 8.587, 26.878], [2.037, 9.879, 24.806], [0.038, 5.849, 28.866], [0.01, 7.072, 30.974], [1.979, 8.502, 30.902], [1.947, 9.942, 28.934], [3.977, 11.302, 24.718], [3.902, 1.413, 26.874], [6.069, 3.026, 26.933], [6.052, 4.415, 24.745], [3.981, 11.282, 29.016], [3.994, 1.453, 30.97], [6.002, 2.853, 30.942], [6.032, 4.44, 29.087], [3.98, 5.7, 24.734], [3.996, 7.089, 26.923], [6.091, 8.589, 26.907], [5.954, 9.903, 24.828], [3.951, 5.688, 29.094], [3.98, 7.122, 31.057], [6.008, 8.518, 30.958], [6.053, 9.981, 28.955]]}, "run_times": ["r²SCAN+rVV10 relaxation of a strained layer in VASP, 2 runs (32 atoms): 1,115 to 2,464 s each on 16 vCPUs (Intel Xeon).", "r²SCAN and HSE06 levels of a strained layer in VASP, 2 runs (32 atoms): 404 to 2,624 s each on 16 vCPUs (AMD EPYC).", "r²SCAN levels of a strained layer, without and with spin–orbit coupling, in VASP, 2 runs (32 atoms): 270 to 842 s each on 16 vCPUs (Intel Xeon).", "r²SCAN relaxation of the superlattice in VASP (128 atoms): 1,648 s on 60 vCPUs (AMD EPYC)."]}